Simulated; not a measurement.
{"material": "amorphous SiO₂/largely crystalline HfO₂ with an oxide layer of Ac, at 3.6×10¹⁴ cations/cm²", "family": "thinner and thicker dipole layers between amorphous silica and largely crystalline hafnia", "design": {"dopant": "Ac", "codopant": null, "share": 50, "cations": 4}, "added_cations_1e14_per_cm2": {"Ac": 3.63}, "method": "Learned potentials made this structure. NEP89 quenched the two films, and PET-MAD relaxed them, and then, with every mass set to 25 u, melted the middle of the stack at 5000 K, held it at 3200 K for 4.5 ps, cooled it to 1400 K in 9 ps and then to 100 K, and relaxed it. r²SCAN at 500 eV (PAW, Γ point, dipole correction) then relaxed it for up to 12 steps, towards 0.12 eV/Å. Atoms tagged 0 stayed where the potentials put them, and those tagged 2 moved as one body. The undoped stacks' and crystalline oxides' values were calculated beforehand in the DFT code, with the same PAW files. A threshold shift is the vacuum step of a blank, which is the same stack with a layer of HfO₂, less this stack's. The blank's layer has as many cations as this one. What HSE06 adds to the blank is taken from a blank with eight. No cell was tested for whether bonds still join the silica to the hafnia.", "check_against_measurements": "At this dose the method failed its check. With La, Al and Y, mean shifts from the blank were 0.165 V off, where predicting no shift gives 0.166, though the three came out in the measured order. From the stack with no layer, which wasn't the check's zero, they were 0.05 V off. The measured values were interpolated or scaled from other doses, and the other elements and quantities are unchecked at this one. No measured shift was compared for Ac.", "limits": "There is no silicon channel, gate metal or fixed charge, and the layer was put at the interface by hand. The potentials have no explicit long-range electrostatics. PET-MAD's energies favour large dipoles more than r²SCAN's do, so it probably exaggerates differences between layers. The slab's free faces can set its gap. The melt's height is fixed by an assumed volume for each oxide, which the added thickness mostly repeats.", "note": "This is one small glass. Its step scatters from glass to glass by 0.6 to 1.2 V, depending on the layer, so only the mean of many is a prediction. A state's shares are as the DFT code divides it among the atoms, and another division would give other shares.", "zero_of_the_shifts": "The blank only adds HfO₂ to HfO₂, which should shift nothing, yet its vacuum step lies 0.21 ± 0.05 V from that of the stack with no layer, for an unknown cause. So the zero of these shifts is unsure by about that much, and those from the blank were mostly more negative than the measured ones.", "threshold_shift_of_all_cells_V": {"mean": -0.321, "standard_error": 0.074, "cells": 128, "mean_from_the_stack_with_no_layer": -0.108}, "r2SCAN": {"vacuum_step_hafnia_less_silica_eV": -0.254, "slab_gap_eV": 4.255, "highest_filled_state_shares": {"O": 0.95, "Si": 0.01, "Hf": 0.02, "Ac": 0.01}, "lowest_empty_state_shares": {"O": 0.7, "Si": 0.24, "Hf": 0.01, "Ac": 0.04}, "threshold_shift_V": -1.016, "largest_force_left_eV_per_angstrom": 0.43, "dopants": {"Ac": {"effective_coordination_number": 4.98, "oxygen_bond_angstrom": 2.485, "share_of_its_oxygens_on_Si": 0.38, "share_of_its_oxygens_on_Hf": 0.69}}, "Si_O_Si_bridges": 45, "oxygens_on_one_Si": 6, "O_O_bonds": 0}, "structure_from_the_learned_potentials": {"cell_angstrom": [10.5, 10.5, 28.0], "elements": "O O Si Si O O O O O Si O O O Si Si Si O O Si O Si O O Si O Si O Si O O O O O O O Si Si O Si O Si Si Si O O O Si Si O Si O O O O Si O O Si O O O O O O Si O O O O O Si O Hf O O O O Hf Hf Hf O O O O O Hf O Hf O Hf O O O O Hf Hf O O Hf O O O Hf Hf Hf O O O O Hf O O Hf O O Hf Hf O O O O O O O O Hf O Hf O O O O Hf O O O Hf Hf O Hf O O Hf O Ac O Ac O Ac O Ac O O O", "tags": "0101110001010011111010110011101101100000001000010100000110111011010100112212122211112121211122221212111212221122211211221221111211121221222112121111111111", "positions_angstrom": [[4.548, 9.423, 6.38], [9.841, 3.504, 9.429], [1.286, 8.733, 8.989], [0.721, 2.717, 9.754], [4.181, 0.056, 10.426], [4.568, 9.588, 12.877], [8.358, 1.677, 8.55], [8.595, 7.397, 7.844], [8.01, 4.345, 7.655], [4.215, 6.504, 10.358], [7.079, 8.586, 5.89], [0.818, 1.782, 11.058], [4.397, 6.359, 8.767], [4.321, 5.8, 7.27], [5.273, 9.11, 14.343], [5.052, 9.466, 11.331], [8.735, 8.471, 10.162], [8.469, 6.26, 12.821], [9.183, 5.284, 11.682], [0.946, 1.65, 8.532], [9.345, 7.248, 9.29], [2.76, 8.645, 8.302], [6.057, 1.539, 9.808], [4.395, 3.933, 11.901], [8.089, 6.135, 5.664], [7.242, 4.876, 6.311], [8.614, 8.792, 12.837], [4.429, 1.577, 9.819], [5.887, 10.498, 14.912], [6.336, 0.711, 5.408], [4.79, 7.949, 10.799], [2.635, 6.362, 10.774], [6.229, 2.314, 7.448], [6.359, 7.927, 13.835], [2.841, 4.342, 12.381], [0.662, 1.818, 6.922], [0.393, 9.435, 6.314], [3.767, 2.085, 8.382], [6.037, 2.273, 5.85], [2.039, 2.406, 6.346], [8.977, 3.139, 8.119], [6.831, 1.205, 8.448], [0.472, 0.215, 11.383], [0.237, 0.528, 6.015], [6.647, 10.227, 7.827], [4.456, 2.57, 5.709], [3.451, 2.866, 6.965], [8.285, 9.422, 11.365], [1.895, 8.942, 5.873], [1.824, 5.038, 11.272], [9.952, 2.892, 6.836], [6.951, 3.549, 5.338], [3.434, 4.455, 7.247], [9.718, 8.455, 5.721], [8.378, 7.651, 6.256], [4.028, 2.663, 10.932], [1.703, 3.989, 10.036], [3.227, 8.516, 6.728], [6.688, 9.765, 11.275], [8.64, 7.462, 15.114], [9.292, 0.203, 11.322], [3.613, 6.975, 6.4], [5.244, 3.324, 13.112], [4.968, 5.242, 11.107], [6.135, 9.835, 6.33], [8.979, 5.936, 10.195], [0.512, 7.299, 9.166], [0.374, 5.367, 11.975], [0.296, 9.447, 7.928], [5.799, 5.492, 6.704], [7.924, 7.556, 13.687], [1.156, 9.636, 10.34], [1.584, 0.289, 21.132], [5.419, 9.043, 20.653], [9.324, 7.281, 18.801], [0.216, 0.293, 22.605], [1.327, 7.225, 19.054], [9.422, 2.038, 22.232], [1.584, 7.289, 21.131], [9.422, 9.037, 22.235], [1.364, 3.877, 18.99], [1.121, 0.259, 18.954], [2.187, 0.243, 15.321], [9.306, 9.136, 17.086], [5.464, 7.292, 22.611], [8.027, 7.342, 17.262], [8.276, 0.288, 22.66], [5.166, 5.621, 18.387], [2.696, 2.039, 20.848], [0.047, 5.574, 18.55], [3.818, 2.084, 16.725], [8.663, 0.536, 14.966], [0.217, 7.292, 22.605], [8.276, 3.789, 22.659], [4.169, 9.038, 22.236], [6.833, 7.289, 21.137], [9.315, 3.821, 18.565], [0.169, 5.545, 20.648], [2.458, 0.465, 17.262], [7.944, 2.039, 20.848], [3.888, 5.474, 16.696], [4.102, 0.136, 18.373], [7.845, 3.94, 17.17], [1.584, 3.789, 21.131], [5.414, 9.049, 18.566], [8.276, 7.288, 22.662], [5.465, 0.291, 22.609], [7.945, 5.54, 20.848], [1.44, 7.234, 14.929], [5.304, 2.064, 18.387], [7.947, 9.038, 20.849], [5.465, 3.791, 22.611], [4.168, 5.538, 22.237], [8.717, 3.821, 12.08], [6.584, 3.752, 18.908], [4.169, 2.038, 22.238], [7.686, 0.26, 16.651], [6.608, 7.287, 18.991], [0.17, 9.043, 20.648], [5.418, 5.544, 20.654], [4.113, 3.807, 18.611], [0.216, 3.79, 22.603], [3.024, 3.79, 22.659], [6.694, 8.942, 16.984], [2.059, 3.681, 15.135], [10.458, 2.148, 18.618], [6.686, 5.625, 17.021], [6.834, 0.288, 21.137], [6.564, 0.342, 18.936], [8.515, 3.616, 15.266], [6.661, 2.136, 16.812], [3.024, 0.289, 22.66], [2.873, 7.264, 16.383], [0.169, 2.044, 20.646], [2.698, 9.039, 20.845], [1.274, 2.126, 17.147], [9.42, 5.539, 22.233], [6.833, 3.789, 21.137], [5.418, 2.044, 20.653], [2.608, 3.85, 17.176], [1.71, 8.947, 17.12], [3.023, 7.289, 22.658], [0.218, 8.84, 18.561], [2.696, 5.539, 20.846], [7.634, 2.299, 13.609], [9.234, 5.634, 16.896], [3.195, 1.92, 14.169], [4.139, 7.512, 18.159], [0.126, 5.206, 14.869], [1.359, 5.555, 16.995], [0.181, 9.406, 14.818], [1.004, 10.49, 12.854], [9.023, 1.18, 17.801], [4.181, 8.349, 15.29]]}, "structure_after_r2SCAN": {"cell_angstrom": [10.5, 10.5, 28.0], "elements": "O O Si Si O O O O O Si O O O Si Si Si O O Si O Si O O Si O Si O Si O O O O O O O Si Si O Si O Si Si Si O O O Si Si O Si O O O O Si O O Si O O O O O O Si O O O O O Si O Hf O O O O Hf Hf Hf O O O O O Hf O Hf O Hf O O O O Hf Hf O O Hf O O O Hf Hf Hf O O O O Hf O O Hf O O Hf Hf O O O O O O O O Hf O Hf O O O O Hf O O O Hf Hf O Hf O O Hf O Ac O Ac O Ac O Ac O O O", "tags": "0101110001010011111010110011101101100000001000010100000110111011010100112212122211112121211122221212111212221122211211221221111211121221222112121111111111", "positions_angstrom": [[4.548, 9.423, 6.38], [9.862, 3.519, 9.401], [1.286, 8.733, 8.989], [0.75, 2.754, 9.727], [4.197, 0.094, 10.434], [4.658, 9.616, 12.854], [8.358, 1.677, 8.55], [8.595, 7.397, 7.844], [8.01, 4.345, 7.655], [4.221, 6.543, 10.354], [7.079, 8.586, 5.89], [0.871, 1.822, 11.026], [4.397, 6.359, 8.767], [4.321, 5.8, 7.27], [5.384, 9.04, 14.29], [5.096, 9.489, 11.303], [8.775, 8.494, 10.106], [8.45, 6.202, 12.706], [9.158, 5.227, 11.582], [0.946, 1.65, 8.532], [9.347, 7.241, 9.278], [2.76, 8.645, 8.302], [6.063, 1.574, 9.797], [4.381, 3.989, 11.896], [8.089, 6.135, 5.664], [7.242, 4.876, 6.311], [8.684, 8.747, 12.738], [4.435, 1.61, 9.825], [6.07, 10.39, 14.847], [6.336, 0.711, 5.408], [4.796, 7.995, 10.749], [2.628, 6.425, 10.716], [6.229, 2.314, 7.448], [6.421, 7.861, 13.698], [2.813, 4.395, 12.303], [0.662, 1.818, 6.922], [0.393, 9.435, 6.314], [3.767, 2.085, 8.382], [6.037, 2.273, 5.85], [2.039, 2.406, 6.346], [8.977, 3.139, 8.119], [6.831, 1.205, 8.448], [0.483, 0.256, 11.33], [0.237, 0.528, 6.015], [6.647, 10.227, 7.827], [4.456, 2.57, 5.709], [3.451, 2.866, 6.965], [8.326, 9.433, 11.314], [1.895, 8.942, 5.873], [1.827, 5.085, 11.183], [9.952, 2.892, 6.836], [6.951, 3.549, 5.338], [3.434, 4.455, 7.247], [9.718, 8.455, 5.721], [8.378, 7.651, 6.256], [4.014, 2.713, 10.899], [1.736, 4.029, 9.938], [3.227, 8.516, 6.728], [6.731, 9.78, 11.196], [8.73, 7.404, 14.988], [9.317, 0.226, 11.254], [3.613, 6.975, 6.4], [5.229, 3.329, 13.06], [4.97, 5.3, 11.117], [6.135, 9.835, 6.33], [8.93, 5.916, 10.109], [0.512, 7.299, 9.166], [0.355, 5.374, 11.83], [0.296, 9.447, 7.928], [5.799, 5.492, 6.704], [7.986, 7.502, 13.575], [1.182, 9.663, 10.313], [1.716, 0.15, 20.909], [5.55, 8.904, 20.43], [9.471, 7.168, 18.569], [0.347, 0.154, 22.382], [1.481, 7.097, 18.839], [9.553, 1.899, 22.01], [1.715, 7.15, 20.908], [9.553, 8.898, 22.012], [1.522, 3.728, 18.756], [1.197, 0.154, 18.729], [2.331, 0.098, 15.134], [9.403, 9.206, 16.995], [5.596, 7.153, 22.388], [8.113, 7.143, 17.09], [8.407, 0.149, 22.438], [5.306, 5.47, 18.151], [2.828, 1.9, 20.626], [0.201, 5.462, 18.335], [3.911, 1.943, 16.586], [8.757, 0.42, 14.819], [0.348, 7.153, 22.383], [8.407, 3.65, 22.436], [4.3, 8.898, 22.013], [6.964, 7.15, 20.914], [9.488, 3.766, 18.504], [0.3, 5.406, 20.425], [2.582, 0.353, 17.051], [8.076, 1.9, 20.626], [4.033, 5.34, 16.469], [4.228, -0.031, 18.161], [8.063, 3.674, 17.054], [1.715, 3.65, 20.909], [5.524, 8.889, 18.341], [8.407, 7.149, 22.439], [5.596, 0.152, 22.387], [8.076, 5.401, 20.625], [1.575, 7.13, 14.731], [5.413, 1.933, 18.14], [8.078, 8.899, 20.626], [5.596, 3.652, 22.388], [4.3, 5.399, 22.014], [8.721, 3.761, 11.958], [6.733, 3.559, 18.714], [4.3, 1.899, 22.015], [7.776, 0.135, 16.491], [6.743, 7.143, 18.785], [0.301, 8.904, 20.426], [5.55, 5.405, 20.431], [4.261, 3.687, 18.394], [0.347, 3.651, 22.381], [3.155, 3.651, 22.436], [6.811, 8.755, 16.774], [2.128, 3.522, 14.933], [10.593, 2.069, 18.396], [6.858, 5.432, 16.855], [6.965, 0.149, 20.915], [6.72, 0.199, 18.663], [8.675, 3.533, 15.11], [6.691, 2.044, 16.52], [3.155, 0.15, 22.437], [2.944, 7.106, 16.225], [0.3, 1.905, 20.424], [2.829, 8.9, 20.622], [1.377, 1.99, 16.913], [9.552, 5.4, 22.011], [6.964, 3.65, 20.914], [5.549, 1.905, 20.43], [2.756, 3.713, 16.932], [1.804, 8.816, 16.922], [3.154, 7.15, 22.436], [0.344, 8.72, 18.367], [2.828, 5.4, 20.624], [7.59, 2.218, 13.609], [9.382, 5.485, 16.723], [3.151, 1.749, 13.847], [4.264, 7.345, 17.987], [0.222, 5.052, 14.68], [1.515, 5.438, 16.775], [0.269, 9.275, 14.743], [1.046, 10.528, 12.781], [9.007, 1.482, 17.453], [4.302, 8.276, 15.212]]}, "run_times": ["melt and quench of 2 cells with the learned potential PET-MAD, 64 runs (154 atoms): 1,925 to 4,629 s each on 4 vCPUs (AMD EPYC, Intel Xeon).", "r²SCAN relaxation, 128 runs (154 atoms): 229 to 1,231 s each on 16 vCPUs (AMD EPYC, Intel Xeon).", "HSE06 single point, 4 runs (154 atoms): 626 to 1,275 s each on 16 vCPUs (AMD EPYC)."]}